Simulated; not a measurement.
{"formula": "C4H6N4O7", "space_group": "P-1", "property": "electric field gradients and quadrupole couplings", "method": {"name": "r²SCAN+rVV10", "program": "dft", "known_error": "In our tests on 74 crystals, 83 quadrupole couplings of various elements lay typically 10% from the measured ones, and within 25% four times in five, though small ones can be far off."}, "notes": ["The gradients are for atoms at rest. Vzz is the tensor's principal value of largest size. A coupling is the size of eQVzz/h, for the isotope's tabulated quadrupole moment Q (Stone, IAEA, INDC(NDS)-0833, 2021). A site's number counts its element's sites in the structure's order.", "Our tests had no ²H, and no ¹⁴N in a molecule. Where water or a CH₃, NH₃ or NH₄ group turns, a measured coupling is an average, and can be far smaller.", "The remaining notes are on the crystal's structure and ground state.", "In a crystal of molecules, the gap in r²SCAN+rVV10 was typically 35 to 45% narrower than by G₀W₀ in our tests."], "caution": "Some of these results are doubtful; see the notes after them.", "structure": {"cell": {"a": 5.99, "b": 7.463, "c": 8.696, "alpha": 81.23, "beta": 87.52, "gamma": 88.48}, "sites": [["C", "2i", 0.1033, 0.1938, 0.2354], ["C", "2i", 0.2524, 0.0541, 0.3226], ["C", "2i", 0.303, 0.8866, 0.2459], ["C", "2i", 0.3908, 0.7324, 0.364], ["H", "2i", 0.1521, 0.837, 0.2014], ["H", "2i", 0.1705, 0.014, 0.4366], ["H", "2i", 0.4056, 0.1215, 0.3439], ["H", "2i", 0.4241, 0.9143, 0.1482], ["H", "2i", 0.4322, 0.5081, 0.6254], ["H", "2i", 0.4527, 0.383, 0.8108], ["O", "2i", 0.014, 0.503, 0.7567], ["O", "2i", 0.144, 0.3503, 0.4469], ["O", "2i", 0.1626, 0.1564, 0.9764], ["O", "2i", 0.1901, 0.0075, 0.695], ["O", "2i", 0.2505, 0.7774, 0.8744], ["O", "2i", 0.3207, 0.3843, 0.0519], ["O", "2i", 0.3467, 0.7257, 0.5055], ["N", "2i", 0.0742, 0.3655, 0.3175], ["N", "2i", 0.1357, 0.8708, 0.7805], ["N", "2i", 0.1996, 0.2546, 0.0713], ["N", "2i", 0.492, 0.3961, 0.6958]], "relaxed_in": "r²SCAN+rVV10", "starting_structure": "a measured one from the Crystallography Open Database"}, "values": {"sites": {"C1": {"Vzz_1e21_V_per_m2": -3.38, "asymmetry": 0.26}, "C2": {"Vzz_1e21_V_per_m2": 2.18, "asymmetry": 0.48}, "C3": {"Vzz_1e21_V_per_m2": 1.1, "asymmetry": 0.75}, "C4": {"Vzz_1e21_V_per_m2": 3.74, "asymmetry": 0.28}, "H1": {"Vzz_1e21_V_per_m2": 2.67, "asymmetry": 0.05, "isotope": "2H", "quadrupole_coupling_size_MHz": 0.185, "highest_NQR_line_MHz": 0.141}, "H2": {"Vzz_1e21_V_per_m2": 2.71, "asymmetry": 0.04, "isotope": "2H", "quadrupole_coupling_size_MHz": 0.187, "highest_NQR_line_MHz": 0.143}, "H3": {"Vzz_1e21_V_per_m2": 2.6, "asymmetry": 0.06, "isotope": "2H", "quadrupole_coupling_size_MHz": 0.18, "highest_NQR_line_MHz": 0.138}, "H4": {"Vzz_1e21_V_per_m2": 2.73, "asymmetry": 0.07, "isotope": "2H", "quadrupole_coupling_size_MHz": 0.189, "highest_NQR_line_MHz": 0.145}, "H5": {"Vzz_1e21_V_per_m2": 2.93, "asymmetry": 0.2, "isotope": "2H", "quadrupole_coupling_size_MHz": 0.202, "highest_NQR_line_MHz": 0.162}, "H6": {"Vzz_1e21_V_per_m2": 3.64, "asymmetry": 0.17, "isotope": "2H", "quadrupole_coupling_size_MHz": 0.251, "highest_NQR_line_MHz": 0.199}, "O1": {"Vzz_1e21_V_per_m2": -22.0, "asymmetry": 0.61, "isotope": "17O", "quadrupole_coupling_size_MHz": 13.6, "highest_NQR_line_MHz": 3.84}, "O2": {"Vzz_1e21_V_per_m2": -22.6, "asymmetry": 0.5, "isotope": "17O", "quadrupole_coupling_size_MHz": 14.0, "highest_NQR_line_MHz": 4.02}, "O3": {"Vzz_1e21_V_per_m2": -22.0, "asymmetry": 0.61, "isotope": "17O", "quadrupole_coupling_size_MHz": 13.6, "highest_NQR_line_MHz": 3.85}, "O4": {"Vzz_1e21_V_per_m2": -22.2, "asymmetry": 0.54, "isotope": "17O", "quadrupole_coupling_size_MHz": 13.8, "highest_NQR_line_MHz": 3.92}, "O5": {"Vzz_1e21_V_per_m2": -22.0, "asymmetry": 0.6, "isotope": "17O", "quadrupole_coupling_size_MHz": 13.6, "highest_NQR_line_MHz": 3.85}, "O6": {"Vzz_1e21_V_per_m2": -21.9, "asymmetry": 0.57, "isotope": "17O", "quadrupole_coupling_size_MHz": 13.6, "highest_NQR_line_MHz": 3.85}, "O7": {"Vzz_1e21_V_per_m2": -13.5, "asymmetry": 0.49, "isotope": "17O", "quadrupole_coupling_size_MHz": 8.33, "highest_NQR_line_MHz": 2.4}, "N1": {"Vzz_1e21_V_per_m2": 0.82, "asymmetry": 0.76, "Vzz_axis": "at 28° to its shortest bond (to O)", "isotope": "14N", "quadrupole_coupling_size_MHz": 0.404, "highest_NQR_line_MHz": 0.379}, "N2": {"Vzz_1e21_V_per_m2": -1.1, "asymmetry": 0.81, "Vzz_axis": "at 63° to its shortest bond (to O)", "isotope": "14N", "quadrupole_coupling_size_MHz": 0.544, "highest_NQR_line_MHz": 0.518}, "N3": {"Vzz_1e21_V_per_m2": -1.58, "asymmetry": 0.27, "Vzz_axis": "at 63° to its shortest bond (to O)", "isotope": "14N", "quadrupole_coupling_size_MHz": 0.779, "highest_NQR_line_MHz": 0.636}, "N4": {"Vzz_1e21_V_per_m2": -6.56, "asymmetry": 0.3, "Vzz_axis": "at 89° to the line to its nearest atom, an H", "isotope": "14N", "quadrupole_coupling_size_MHz": 3.24, "highest_NQR_line_MHz": 2.67}}}, "ground_state": {"method": "r²SCAN+rVV10", "program": "dft", "energy_above_hull_meV_per_atom": 616, "magnetic_order": "none"}, "notes_on_the_results": {"notes": ["By Löwdin's projections, N2's p orbital along the axis of Vzz holds 1.12 electrons, and the two across it 1.06 each on average; N3's p orbital along the axis of Vzz holds 1.13 electrons, and the two across it 1.06 each on average; N4's p orbital along the axis of Vzz holds 1.63 electrons, and the two across it 1.30 each on average. These counts move charge from anions to cations, so they compare only between sites with like neighbours, and to about 0.03 electron. In our tests such counts followed large changes of a gradient, but not always those of about 10%.", "Where the asymmetry is near 1, Vzz's sign and axis say little."]}, "run_times": {"this_property": ["r²SCAN+rVV10 single point with electric field gradients (42 atoms, 100 k-points): 18 s on 16 vCPUs (Intel Xeon).", "r²SCAN+rVV10 single point (42 atoms, 100 k-points): 41 s on 16 vCPUs (Intel Xeon).", "Together these used 16 vCPU-minutes."]}}